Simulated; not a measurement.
{"formula": "Sb16Se21S3", "space_group": "P-1", "property": "point defect", "of": {"defect": "Se vacancy", "site": ["Se", "2i", 0.3904, 0.6977, 0.7104]}, "method": {"name": "DD-RSH-CAM supercell at one k-point, with the atoms held where r²SCAN+rVV10 left them after a search in PBEsol, and corrected for its size", "program": "VASP 6.6.1, with our DFT code for the band gap and the permittivities, and pydefect 0.10.1 for the correction", "known_error": "Seven anion vacancies' levels were 0.2 eV from measured ones on average."}, "notes": ["The remaining notes are on the crystal's structure and ground state.", "Without spin–orbit coupling, a narrow gap in r²SCAN+rVV10 of a compound of Sb, Te, Hg or Tl can be too wide as well as too narrow."], "caution": "Some of these results are doubtful; see the notes after them.", "structure": {"cell": {"a": 14.046, "b": 14.048, "c": 14.379, "alpha": 108.29, "beta": 108.12, "gamma": 111.15}, "sites": [["Sb", "2i", 0.0374, 0.3669, 0.0291], ["Sb", "2i", 0.1047, 0.6399, 0.361], ["Sb", "2i", 0.1174, 0.1548, 0.1432], ["Sb", "2i", 0.1166, 0.2883, 0.5305], ["Sb", "2i", 0.1318, 0.0984, 0.8561], ["Sb", "2i", 0.1358, 0.9582, 0.4696], ["Sb", "2i", 0.155, 0.6147, 0.6472], ["Sb", "2i", 0.2123, 0.8844, 0.9696], ["Sb", "2i", 0.2896, 0.6173, 0.032], ["Sb", "2i", 0.3429, 0.8817, 0.358], ["Sb", "2i", 0.3628, 0.3984, 0.1414], ["Sb", "2i", 0.3682, 0.5397, 0.5307], ["Sb", "2i", 0.3833, 0.2131, 0.4689], ["Sb", "2i", 0.3842, 0.3445, 0.8531], ["Sb", "2i", 0.4035, 0.8698, 0.6456], ["Sb", "2i", 0.4604, 0.133, 0.97], ["Se", "2i", 0.0305, 0.9, 0.054], ["Se", "2i", 0.053, 0.8621, 0.7908], ["Se", "2i", 0.0972, 0.1549, 0.6286], ["Se", "2i", 0.0987, 0.6536, 0.8735], ["Se", "2i", 0.1016, 0.4743, 0.447], ["Se", "2i", 0.1381, 0.4453, 0.7101], ["Se", "2i", 0.148, 0.7811, 0.5556], ["Se", "2i", 0.1538, 0.0962, 0.3726], ["Se", "2i", 0.1534, 0.6006, 0.1298], ["Se", "2i", 0.1952, 0.3899, 0.2097], ["Se", "2i", 0.2206, 0.3514, 0.9453], ["Se", "2i", 0.3025, 0.1098, 0.7896], ["Se", "2i", 0.3459, 0.8998, 0.871], ["Se", "2i", 0.3509, 0.4056, 0.6268], ["Se", "2i", 0.3623, 0.0532, 0.2909], ["Se", "2i", 0.3904, 0.6977, 0.7104], ["Se", "2i", 0.3989, 0.3458, 0.369], ["Se", "2i", 0.4028, 0.0328, 0.5559], ["Se", "2i", 0.4059, 0.8506, 0.1272], ["Se", "2i", 0.4451, 0.638, 0.2116], ["Se", "2i", 0.4721, 0.6016, 0.9486], ["S", "2i", 0.1203, 0.8086, 0.3025], ["S", "2i", 0.2683, 0.1525, 0.0448], ["S", "2i", 0.3462, 0.7323, 0.4548]], "relaxed_in": "r²SCAN+rVV10", "starting_structure": "an ordered model of a disordered alloy, made by putting other elements into a structure from the Materials Project or the Crystallography Open Database and relaxing it with the learned potential PET-OMat"}, "values": {"host_band_gap_eV": 1.43, "stable_charges": [2, 0], "further_charges_may_be_stable": true, "transition_levels": [{"charges": "+2/0", "above_valence_band_eV": 0.89, "below_conduction_band_eV": 0.54}]}, "ground_state": {"method": "r²SCAN+rVV10", "program": "our DFT code", "energy_above_hull_meV_per_atom": 2, "magnetic_order": "none"}, "notes_on_the_results": {"notes": ["Charges from +2 to 0 were calculated, in a supercell of 80 atoms whose images lie 14.0 Å apart. There, at one mean-value k-point, away from Γ, VASP relaxed nine defect structures with PBEsol, and then, with r²SCAN+rVV10, the best at each charge that the defect held. A relaxation stops, often at its first step in the second functional, once it is predicted to gain under 4 meV more in the first or 8 meV in the second, and that gain is counted. One that runs out of steps may have up to 50 meV left. The size correction (after Kumagai and Oba) uses a static permittivity taken as 12 to 104 by axis. In our DFT code's perturbation theory with r²SCAN a polar vibration is too near zero in frequency to fix the permittivity, and that vibration is taken as real and very soft. Of three sites it is on the one that is lowest at a charge of +2, by 0.19 and 0.51 eV in PBEsol. Its other charges were started only there, and on another site its levels may differ. Of the 21 sites that Se has, only three were calculated.", "VASP then ran DD-RSH-CAM on three of the defect's structures and on the perfect cell, with the atoms held. Those are the states that were stable in r²SCAN or might become so, and the hybrid hasn't tested any other charge. The valence-band top is the perfect cell's highest level, moved by r²SCAN's step from its k-point to the true top, and the gap of 1.4 eV is DD-RSH-CAM's by our DFT code. These values leave out spin–orbit coupling, which narrows the ground state's gap by 0.08 eV. DD-RSH-CAM's share of exact exchange falls from 100% at short range to 7% at long range, which is the inverse of the crystal's electronic permittivity, and is half way between at 0.4 Å.", "As the Fermi level rises through the gap, the defect's charge goes from +2 to 0. (+2/0) lies 0.89 eV above the valence-band top and 0.54 eV below the conduction-band bottom. It takes more than one electron at once (negative U), and there the charge +1 lies 0.34 eV higher. No negative state was found to be stable in the gap.", "Counting from the valence-band top, the study from r²SCAN+rVV10's energies, in HSE06's gap of 1.5 eV, has (+2/0) at 0.80 eV. That puts (+2/0) 0.67 eV below HSE06's conduction-band bottom.", "At a charge of +2, its 3 nearest Sb (at first 2.66 to 2.82 Å away) move by 0.2 to 0.5 Å outwards. At a charge of 0, its 3 nearest Sb (at first 2.66 to 2.82 Å away) move by up to 0.2 Å outwards and 0.5 Å inwards.", "No run was made at a negative charge, since the search stops where PBEsol shows no level of the defect's own for more electrons, so such a state isn't ruled out."]}, "run_times": {"this_property": ["Our DFT code, r²SCAN DFPT permittivity and Born charges with their ground state (80 atoms, 18 k-points, 18-point k-mesh for the density and further k-points of its own for the field's response): 74 s on one H100 GPU.", "Our DFT code, RPA@r²SCAN dielectric matrix at one q-point with its ground state (80 atoms, 1 k-point, 9,201 empty bands, 100 eV screening cutoff): 49 min on 32 vCPUs (Intel Xeon).", "Our DFT code, DD-RSH-CAM single point (80 atoms, 4 k-points): 54 min on 32 vCPUs (Intel Xeon).", "Our DFT code, DD-RSH-CAM's screened stand-in single point with band energies (80 atoms, 4 k-points, bands at 3 k-points): 56 min on 32 vCPUs (AMD EPYC).", "Our DFT code, r²SCAN single point, 2 runs (80 atoms): 41 s (8 k-points) and 96 s (3×3×3 k-mesh) on 16 vCPUs (AMD EPYC).", "Our DFT code, r²SCAN single point with band energies, 3 runs (80 atoms): from 5 s (2×2×2 k-mesh, bands at 4 k-points) to 10 s (8 k-points, bands at 72 k-points) on one H100 GPU, summing to 23 s.", "Our DFT code, r²SCAN single point with band energies (80 atoms, 8 k-points, bands at 59 k-points): 3.8 min on 16 vCPUs (AMD EPYC).", "Our DFT code, HSE06 single point with band energies (80 atoms, 4 k-points, bands at 3 k-points): 57 min on 32 vCPUs (AMD EPYC).", "Our DFT code, r²SCAN DFPT Γ-point phonons, permittivity and Born charges with their ground state (80 atoms, 18 k-points, 18-point k-mesh for the density and further k-points of its own for the field's response): 1.8 min on one H100 GPU.", "pydefect, finite-size charge corrections, 11 runs: 2 to 3 s each on 4 vCPUs (AMD EPYC), summing to 25 s.", "Its runs, timed or not, include those on the perfect crystal, and the semilocal search for the defect's structures."]}}